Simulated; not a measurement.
{"film": "amorphous In–Y oxide (In:Y = 5:1)", "defect": "an oxygen vacancy", "series": "Oxygen vacancies in amorphous In–Y oxide (In:Y = 5:1), from site to site", "method": "Plane-wave PAW DFT in our DFT code, at the one k-point (¼, ¼, ¼) and at the film's own fixed lattice. r²SCAN found the structures, with the middle of a smooth cutoff at 330 eV in the searches and then at 540 eV. HSE06, DD-PBE0 and HISS are single points at those structures, at 510 eV. DD-PBE0 has 1/ε∞ = 0.248 of exact exchange, by the film's calculated ε∞, and HISS is a double range-separated hybrid. An even number of electrons was relaxed without spin, and then tested for a lower magnetic state in r²SCAN, but in the hybrids only at saddles with a narrow gap. \"HSE06, relaxed\" is no single point, but has each structure converged again in HSE06. At each charge DFT relaxed starting structures about the site, and for a full shell that stayed there a learned potential proposed more. The lowest form at the site was taken, which needn't be the lowest in the cell. Where hops were searched, it then settled, step by step, into any lower minimum that it reaches with its electrons kept, either over less than 0.2 eV or, if that minimum is no hop away, by a way no higher than its lowest hop. Values are for the settled form unless they say otherwise. A vacancy lies at that O site of the perfect film which is left over when all O are matched to those by the least movement, so it can move while trapped electrons stay on some of the same metals. An ionised one often settles at another site, and its main level then includes that move. Annealing, which wasn't done, would let an ionised one find lower sites and the glass close up further about it, and so raise its levels. Where no other start held two electrons, some moved metals or an O by 1 to 3 Å to make room for them, and how fast such a form arises is unknown. A formation energy has the Fermi level at the conduction edge, counts O from ½O₂ and H from ½H₂ at rest, and has Kumagai and Oba's correction for a charge's images. A level (q/q′) is the Fermi level at which those charges tie. Levels are counted from the same method's conduction edge in the perfect cell, with its atoms at rest, so a negative one is in the gap and a positive one in the band. That edge is at Γ, from a 2×2×2 mesh. Electrons that spread over more than a quarter of the atoms are the band's, and give no value. Atoms' shares and charges, lengths and harmonic wavenumbers are r²SCAN's. A free energy adds the ideal gas and three modes for each atom that comes or goes, and no other change in the film's vibrations or edges. To see whether the glass itself had relaxed, each full shell's form was undone, with any missing O put back in the best of up to 25 holes. A form one hop away wasn't, and may include such a gain. It's the end of one of the lowest few hops, and others may end lower. A metal counts as bonded to O and to H within 2.65 and 2.45 Å for In and 2.95 and 2.7 Å for Y. A bond to O is broken or made if it passes that by 0.15 Å on both sides. Coordinates are in Å from the O, the vacant site, the H or the middle of two H.", "film's_making": "The film is modelled by 6 cubic and periodic cells of 150 atoms, with no surface and no hydrogen of their own. They're fully oxidised (In at +3, Y at +3), so no cation dopes them, and they have no carriers. A learned potential cooled each from a melt, at 30 K/ps from 1,900 to 700 K, at no pressure. Its cations began mixed at random, and cells so small can't show whether they would separate. 2 more of this film's cells were dropped for beginning to crystallise. r²SCAN relaxed the cells to zero pressure, though a cube keeps a shear stress, mostly of 1 to 2 GPa, and aged them: it put a vacancy (neutral, and +2) or a proton at each O, or a hydride beside each metal atom, relaxed, undid that and relaxed again, and kept forms that were over 0.04 eV lower with no O–O or metal–metal bond. A wider search can still find lower ones. A sputtered or ALD film isn't made so, and its structure may differ.", "known_errors": "A random sample of defects was repeated, across some tens of amorphous oxides of In or Sn with various other cations. At the same structures, 34 r²SCAN levels differed in VASP by 0.03 eV, and 70 formation energies by 0.05 (root mean squares; 2 and 4% of the gap). From each method's conduction edge, 136 levels lay on average 0.53 eV higher in r²SCAN than in the RPA with G₀W₀'s edge, and 0.38 higher in HSE06 (20 and 14% of G₀W₀'s gap). DD-PBE0's and HISS's differed from the RPA's by 2 and 4% of it (root mean squares), though their gaps are 19 and 23% wider. None of those was a one-electron level, or that of a hydroxyl's own search. The following tests are of the same methods in amorphous In–Ga–Zn oxides, and not in this film. At 34 sites r²SCAN's search was repeated with twice the effort and another seed. Of their 60 forms, 49 kept their energy within 0.05 eV. Seven came out lower, by up to 0.4 eV (about 30% of r²SCAN's gap), and four higher, by up to 0.75. Forms in five compositions were relaxed again in cells eight times as large, in r²SCAN at the lower cutoff and with no new search. Some bare vacancies then gave their electrons to the band, and fell by 0.4 to 1.5 eV (30% of r²SCAN's gap or more), so the small cell can hold forms that a film wouldn't. They were all three neutral ones whose filled level lay within 0.3 eV of the conduction edge, three of 13 from there to 0.7, and seven of nine at +1 within 0.6, but none of 13 deeper forms. With electrons kept at the defect, 39 levels moved by 0.05 eV (root mean square; 4% of that gap), and 81 formation energies by 0.06, but 20 others, in which more than five atoms move over 0.5 Å, by 0.18 (15%). Where the ionised vacancy barely stays at its site, how far it settles depends on the search. ", "lab_check": "Nothing that this method gives for defects in this film has been checked against measurements. Against six measured amorphous oxides with Sn or Mg, HSE06's gaps were on average 31% too narrow, and HISS's and DD-PBE0's 12 and 15% off (root mean squares). What follows is of the same method in oxides of In, Ga and Zn alone. We found no measured thermodynamic level or formation energy of this defect in an amorphous film, so those and their trends with composition are unchecked. In crystalline ZnO, each method makes the vacancy deep, with no stable +1 charge, as is observed. Its filled level's depth there was 32% (1.0 eV) less than its absorption peak's energy in HSE06, which misses our bar of 0.8 eV, and 9 to 11% less in DD-PBE0 and HISS. With no bar set, 53 neutral vacancies' filled levels in amorphous InGaZnO₄ were compared with the mean optical depths of states in two sorts of transistor, which were put down to vacancies only by comparison with DFT. On average HSE06's were 17 and 31% too shallow, DD-PBE0's 36 and 13% too deep, and HISS's within 15%. HSE06's gap of amorphous InGaZnO₄ is 21% under measured ones, and DD-PBE0's and HISS's are 8 to 9% over.", "cell": {"atoms": "In50 Y10 O90", "side_Å": 12.64, "film's_density_g/cm³": 6.63}, "site": "cell 5, site 71 (In4), an O that was chosen at random, apart from its cell's others, but its defect then led to a lower form of the cell, in which it needn't be a typical one", "that_O_in_the_perfect_film": {"its_metals_(and_how_many_O_each_has)": "In at 2.06 Å (6 O), In at 2.11 Å (6 O), In at 2.22 Å (6 O), In at 2.39 Å (6 O)", "Bader_charge_e": -1.3, "electron's_potential_energy_over_the_mean_at_O_eV": 0.04, "atoms_within_3.5_Å_xyz": "O 0.00 0.00 0.00; In 1.99 0.47 0.26; In -1.80 0.45 -1.02; In 0.28 -2.16 -0.42; In -0.76 -0.17 2.26; O -1.72 -1.71 -1.15; O -0.67 -2.17 1.59; O -2.48 0.67 1.08; O 1.71 -0.33 2.25; O 2.38 -1.70 -0.52; O 1.63 2.62 0.18; O 2.64 0.85 -1.71; O -0.13 1.76 2.74"}, "cell's_gap_eV": {"r²SCAN": 1.61, "HSE06": 2.53, "DD-PBE0": 3.21, "HISS": 3.39, "HSE06, relaxed": 2.6}, "calculated_static_permittivity_in_the_correction": 16.1, "charges": [{"charge": "+2", "starting_structures": "27", "has_settled_at_another_O_site": {"its_metals_(and_how_many_O_each_has)": "In at 2.17 Å (6 O), In at 2.18 Å (6 O), Y at 2.23 Å (7 O), In at 2.23 Å (5 O)", "Bader_charge_e": -1.34, "electron's_potential_energy_over_the_mean_at_O_eV": 0.41}, "from_the_chosen_site_Å": 2.69, "film's_change": {"furthest_move": "O by 2.31 Å", "move_over_0.5_Å": "3 O and 2 In", "bonds_broken": "3 In–O and 1 Y–O", "bonds_made": "3 In–O and 1 Y–O"}, "atoms_within_3.5_Å_xyz": "O -0.53 -1.49 -1.37; Y -0.98 -1.68 1.16; O 1.72 1.41 0.64; In 0.75 -0.02 -2.24; O -0.08 1.81 -1.90; In 2.32 -0.62 1.09; In 0.19 2.67 0.05; O 1.17 -2.38 0.88; O 0.90 -0.31 2.76; O 2.46 -0.79 -1.40; O -2.49 -0.23 1.77; O -2.20 2.24 -0.31; O -0.62 2.55 2.11; In 0.70 -3.22 -1.01", "of_which_the_images'_correction_in_r²SCAN_eV": 0.3, "a_lower_form_one_hop_away": {"hop": "the vacancy moves", "barrier_in_r²SCAN_eV": 0.84}}, {"charge": "+1", "starting_structures": "7, of which 7 gave electrons to the conduction band", "no_form": "r²SCAN found none here, and the hybrids weren't tried."}, {"charge": "0", "starting_structures": "36, of which 2 gave electrons to the conduction band", "trapped_electrons": {"of_the_highest_filled_level": "In with 3 O has 25% (and gains 0.82 e), In with 5 O has 11% (and gains 0.32 e)", "closest_of_those_metals": "In–In at 3.02 Å, against 3.99 in the perfect film"}, "film's_change": {"furthest_move": "O by 1.08 Å", "move_over_0.5_Å": "2 O and 1 In", "bonds_broken": "3 In–O and 1 Y–O", "bonds_made": "2 In–O and 1 Y–O"}, "atoms_within_3.5_Å_xyz": "In 1.26 0.64 0.00; In -1.61 0.46 -0.95; O -1.31 -1.65 -0.96; In 0.54 -2.39 -0.06; O 1.45 -0.11 2.22; O -2.43 0.50 1.08; O -0.51 -1.99 1.79; In -0.93 -0.09 2.62; O 2.42 -1.64 -0.73; O 1.56 2.73 0.17; O 2.56 0.92 -1.68; O -0.65 2.04 2.54", "trapped_electrons'_Kohn–Sham_level_eV": {"r²SCAN": -0.69, "HSE06": -1.19, "DD-PBE0": -1.83, "HISS": -1.65, "HSE06, relaxed": -1.33}}], "notes": ["Adding this defect and undoing it lowered the cell by 0.57 eV in r²SCAN, so the search began again from the lower cell, in which the chosen O may have moved, and all values are counted from that.", "At charge 0, r²SCAN's search found a way under 0.2 eV high on which it gives electrons to the conduction band.", "In DD-PBE0 and HISS, the other charge is the stable one after that hop."], "note_on_the_runs": "A run of rough relaxations has up to four, with the time of all and the steps of the longest.", "run_times": ["rough r²SCAN relaxations of a search, in our DFT code, 145 runs (149 to 150 atoms): 52 to 2,314 s each on 4 vCPUs (AMD EPYC, AMD EPYC 9755, Intel Xeon).", "relaxations with a learned potential, and not DFT, 6 runs (149 atoms): 3 to 7 s each on one shared H100.", "r²SCAN relaxation and single point, in our DFT code, 9 runs (149 to 150 atoms): 168 to 327 s each on 8 vCPUs (AMD EPYC, AMD EPYC 9755, Intel Xeon).", "single points in HSE06, DD-PBE0, HISS, with the search for lower states, in our DFT code, 4 runs (149 to 150 atoms): 42 to 62 s each on one H100.", "HSE06 relaxation and single point, in our DFT code, 4 runs (149 to 150 atoms): 22 to 26 s each on one H100.", "the molecule O₂ in each method, in our DFT code (2 atoms): 44 s on one H200.", "r²SCAN force constants by finite differences, in our DFT code (150 atoms): 248 s on 8 vCPUs (Intel Xeon).", "single points in r²SCAN, HSE06, DD-PBE0, HISS, with the search for lower states, in our DFT code (150 atoms): 110 s on one H100.", "single points in HSE06, with the search for lower states, in our DFT code (150 atoms): 36 s on one H100."]}